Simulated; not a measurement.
{"material": "Ir(111) on KMgF₃(110) (cubic perovskite structure)", "family": "metal films on oxides and halides", "design": {"metal": "Ir(111)", "substrate": "KMgF3(110)"}, "interface": "Ir(111) on KMgF₃(110) (cubic perovskite structure)", "metal_structure": "fcc", "model": "A clean film on a clean face, at 0 K. It is strained to a common cell with at least six of its atoms to a layer, and never to a smaller one or a multiple of that, even where the two lattices match, so it usually meets the face at many different sites. The work of adhesion is the work to part them, or twice the metal's surface energy if that is less. The contact angle follows from it by the Young–Dupré equation.", "method": "r²SCAN+rVV10 with PAW at 450 eV, in the DFT code. The learned potential PET-MAD searched for the face's reconstruction and the film's placing, and DFT relaxed the lowest that it found, with the ceramic's lower half held and the film's outer layers rigid. There is no dipole correction. Each material's crystal and surface energy, and an insulator's band edges, were calculated once beforehand, and aren't among this design's timed runs.", "check_against_measurements": {"summary": "The work of adhesion was compared with published wetting, mostly read at second hand (Harding 1970, Ogino 1973, Li 1992, Gladkikh 2015, and others). Nearly all is of liquid drops, whose works were divided by 0.78, the median ratio of the liquids' measured tensions to the calculated surface energies. On 46 pairs, changes were 0.73 J/m² off, against 0.84 for predicting none, but changes of substrate alone were no better than predicting none, and Fe, Co and Ni on silica came out about 1 J/m² too low. So the least change is supported only for a change of metal. A single contact angle, fitted to all pairs, does better, at 0.60. Pairs that reacted in the laboratory were left out, though some are allowed here, such as Ti on MgO. The angle was not scored, and the height and the barrier are unchecked. Three pairs that were found later, on Y₂O₃ and BaTiO₃, were missed by 0.4 to 0.6 J/m², and leave those figures nearly as they are. Only 16 of the listed crystals were compared, so the rest are unchecked, as are films of Sb, Bi and compounds.", "properties": {"work of adhesion": {"bar": "missed, with an error in a change of 0.73 J/m² where at most 0.45 was allowed, and 73% of signs right where 80% were needed", "least_change_taken_as_resolved": "0.8 J/m²"}}, "failed": {"a work of adhesion's change between two substrates": "an error in a change of 0.68 J/m², against a bar of 0.45 and 0.60 for predicting no change"}}, "warnings": ["This face is polar, so half of its outermost plane was moved to the slab's other side. A real one may be compensated otherwise."], "work_of_adhesion_J_per_m2": 0.52, "work_to_part_J_per_m2": 0.52, "work_to_part_before_sides_relax_J_per_m2": 0.61, "work_to_part_by_PET_MAD_J_per_m2": 0.26, "given_back_as_sides_relax_J_per_m2": {"film": 0.02, "ceramic": 0.07}, "contact_angle_degrees": 145, "metal_surface_energy_J_per_m2": 2.91, "ceramic_surface_energy_mean_of_both_faces_J_per_m2": 0.98, "first_layer_above_highest_ceramic_atom_angstrom": 2.26, "first_layer_to_nearest_ceramic_atom": {"Ir–F": {"least_angstrom": 2.32, "mean_angstrom": 3.06, "film_atoms": 11, "film_atoms_near_the_least": 3, "near_means_within_angstrom": 0.35}, "Ir–K": {"least_angstrom": 3.46, "mean_angstrom": 3.91, "film_atoms": 11, "film_atoms_near_the_least": 4, "near_means_within_angstrom": 0.35}, "Ir–Mg": {"least_angstrom": 3.61, "mean_angstrom": 4.08, "film_atoms": 11, "film_atoms_near_the_least": 4, "near_means_within_angstrom": 0.35}}, "in_the_top_angstrom_of_a_cell_of_the_bare_face": "1 F and 1 K", "area_angstrom2": 66.6, "film_principal_strains": [0.0071, -0.0556], "angle_as_laid_between_film_shortest_in_plane_bond_and_face_shortest_repeat_degrees": 11.4, "k_mesh": [4, 3, 1], "electron_barrier_with_HSE06_edges_eV": 4.1, "ceramic_HSE06_gap_on_its_mesh_eV": 9.72, "barrier_range_over_the_middle_atoms_eV": 0.5, "barrier_definition": "The bulk's HSE06 conduction edge, lined up on the electrostatic potential at the slab's middle atoms, less the slab's r²SCAN+rVV10 Fermi level. The range is the span of those atoms' line-ups. That span is between single sites of a thin, relaxed slab, and isn't the mean's error. In 173 test designs the innermost atoms alone moved the mean by at most about 0.25 eV.", "bulk_HSE06_and_r2SCAN_edges_seconds_on_16_CPUs": 21, "crystals": ["KMgF₃ is indexed in Pm-3m, with a = 3.962 Å, as DFT relaxed it. It started from the Crystallography Open Database's entry 9006966, which PET-MAD relaxed first."], "structure_relaxed_by_PET_MAD": {"cell_angstrom": [[-5.603, 3.962, 0.0], [-5.603, -7.924, 0.0], [0.0, 0.0, 27.958]], "elements": ["F", "F", "F", "K", "K", "K", "Mg", "Mg", "Mg", "F", "F", "F", "F", "F", "F", "F", "F", "F", "K", "K", "K", "Mg", "Mg", "Mg", "F", "F", "F", "F", "F", "F", "F", "F", "F", "K", "K", "K", "Mg", "Mg", "Mg", "F", "F", "F", "F", "F", "F", "Ir", "Ir", "Ir", "Ir", "Ir", "Ir", "Ir", "Ir", "Ir", "Ir", "Ir", "Ir", "Ir", "Ir", "Ir", "Ir", "Ir", "Ir", "Ir", "Ir", "Ir", "Ir", "Ir", "Ir", "Ir", "Ir", "Ir", "Ir", "Ir", "Ir", "Ir", "Ir", "Ir", "Ir", "Ir", "Ir", "Ir", "Ir", "Ir", "Ir", "Ir", "Ir", "Ir", "Ir"], "positions_angstrom": [[-6.983, -1.983, 5.5], [-6.983, -5.945, 5.5], [-6.983, 1.979, 5.5], [-5.723, -3.965, 6.448], [-0.12, -0.002, 6.448], [-5.723, -0.002, 6.448], [-8.352, -1.982, 6.76], [-8.352, -5.945, 6.76], [-2.749, -1.982, 6.76], [-8.596, -3.963, 6.668], [-2.992, -0.001, 6.668], [-2.992, -3.963, 6.668], [-7.162, -1.981, 8.272], [-7.162, -5.944, 8.272], [-1.559, -1.981, 8.272], [-4.391, -5.944, 7.838], [-4.391, 1.98, 7.838], [-4.391, -1.982, 7.838], [-8.405, -3.962, 9.455], [-2.802, -0.0, 9.455], [-2.802, -3.962, 9.455], [-5.603, -1.981, 9.455], [-5.603, -5.943, 9.455], [-5.603, 1.981, 9.455], [-5.603, -3.962, 9.455], [0.0, 0.0, 9.455], [-5.603, 0.0, 9.455], [-9.704, -1.983, 10.743], [-4.064, 1.978, 10.686], [-4.072, -1.976, 10.72], [-6.814, -2.029, 11.056], [-6.88, -5.933, 11.098], [-6.809, 2.041, 11.079], [-5.533, -3.988, 12.385], [-11.169, -3.851, 12.462], [-5.512, -0.072, 12.469], [-8.388, -1.967, 12.161], [-2.91, 1.999, 12.234], [-2.791, -1.987, 12.179], [-8.297, -3.947, 12.316], [-2.714, 0.009, 12.336], [-8.165, 0.001, 12.181], [-4.158, -2.17, 13.469], [-4.063, -5.768, 13.517], [-4.448, 2.03, 13.377], [-9.154, -1.356, 15.765], [-12.204, 1.891, 15.815], [-9.666, 1.186, 15.757], [-11.181, -3.151, 15.872], [-8.626, -3.873, 15.854], [-11.72, -0.634, 15.833], [-13.212, -4.948, 15.816], [-10.655, -5.671, 15.755], [-13.699, -2.429, 15.833], [-12.695, -7.465, 15.805], [-15.747, -4.22, 15.888], [-10.18, -0.238, 17.986], [-7.667, -0.979, 18.0], [-10.71, 2.269, 18.057], [-12.227, -2.056, 18.066], [-9.681, -2.772, 18.057], [-12.732, 0.469, 18.057], [-14.261, -3.856, 18.063], [-11.712, -4.588, 18.02], [-14.773, -1.335, 18.049], [-13.759, -6.38, 18.03], [-11.216, -7.099, 18.043], [-11.241, 0.837, 20.245], [-8.694, 0.116, 20.245], [-6.147, -0.604, 20.245], [-13.278, -0.964, 20.245], [-10.731, -1.685, 20.245], [-8.184, -2.405, 20.245], [-15.316, -2.765, 20.245], [-12.769, -3.486, 20.245], [-10.222, -4.206, 20.245], [-14.806, -5.287, 20.245], [-12.26, -6.007, 20.245], [-9.203, -1.324, 22.458], [-12.26, 1.917, 22.458], [-9.712, 1.197, 22.458], [-11.241, -3.125, 22.458], [-8.694, -3.846, 22.458], [-11.75, -0.604, 22.458], [-13.278, -4.926, 22.458], [-10.731, -5.647, 22.458], [-13.788, -2.405, 22.458], [-12.769, -7.448, 22.458], [-15.825, -4.206, 22.458]]}, "structure_relaxed_by_DFT": {"cell_angstrom": [[-5.603, 3.962, 0.0], [-5.603, -7.924, 0.0], [0.0, 0.0, 27.958]], "elements": ["F", "F", "F", "K", "K", "K", "Mg", "Mg", "Mg", "F", "F", "F", "F", "F", "F", "F", "F", "F", "K", "K", "K", "Mg", "Mg", "Mg", "F", "F", "F", "F", "F", "F", "F", "F", "F", "K", "K", "K", "Mg", "Mg", "Mg", "F", "F", "F", "F", "F", "F", "Ir", "Ir", "Ir", "Ir", "Ir", "Ir", "Ir", "Ir", "Ir", "Ir", "Ir", "Ir", "Ir", "Ir", "Ir", "Ir", "Ir", "Ir", "Ir", "Ir", "Ir", "Ir", "Ir", "Ir", "Ir", "Ir", "Ir", "Ir", "Ir", "Ir", "Ir", "Ir", "Ir", "Ir", "Ir", "Ir", "Ir", "Ir", "Ir", "Ir", "Ir", "Ir", "Ir", "Ir"], "positions_angstrom": [[-6.983, -1.983, 5.5], [-6.983, -5.945, 5.5], [-6.983, 1.979, 5.5], [-5.723, -3.965, 6.448], [-0.12, -0.002, 6.448], [-5.723, -0.002, 6.448], [-8.352, -1.982, 6.76], [-8.352, -5.945, 6.76], [-2.749, -1.982, 6.76], [-8.596, -3.963, 6.668], [-2.992, -0.001, 6.668], [-2.992, -3.963, 6.668], [-7.162, -1.981, 8.272], [-7.162, -5.944, 8.272], [-1.559, -1.981, 8.272], [-4.391, -5.944, 7.838], [-4.391, 1.98, 7.838], [-4.391, -1.982, 7.838], [-8.405, -3.962, 9.455], [-2.802, 0.0, 9.455], [-2.802, -3.962, 9.455], [-5.603, -1.981, 9.455], [-5.603, -5.943, 9.455], [-5.603, 1.981, 9.455], [-5.603, -3.962, 9.455], [0.0, 0.0, 9.455], [-5.603, 0.0, 9.455], [-9.688, -1.976, 10.718], [-4.043, 1.977, 10.639], [-4.059, -1.98, 10.699], [-6.804, -2.033, 11.041], [-6.88, -5.936, 11.074], [-6.806, 2.036, 11.058], [-5.552, -4.01, 12.348], [-11.158, -3.834, 12.402], [-5.497, -0.083, 12.396], [-8.373, -1.966, 12.159], [-2.923, 1.993, 12.219], [-2.783, -2.001, 12.185], [-8.318, -3.948, 12.241], [-2.732, -0.001, 12.262], [-8.154, -0.004, 12.121], [-4.184, -2.213, 13.445], [-4.053, -5.738, 13.501], [-4.491, 2.036, 13.311], [-9.172, -1.359, 15.731], [-12.226, 1.889, 15.755], [-9.672, 1.193, 15.724], [-11.206, -3.148, 15.795], [-8.64, -3.876, 15.787], [-11.727, -0.633, 15.773], [-13.228, -4.948, 15.761], [-10.676, -5.668, 15.736], [-13.726, -2.431, 15.777], [-12.712, -7.469, 15.752], [-15.765, -4.216, 15.809], [-10.204, -0.248, 17.927], [-7.678, -0.98, 17.941], [-10.724, 2.264, 17.988], [-12.242, -2.057, 17.999], [-9.699, -2.78, 17.978], [-12.754, 0.468, 17.99], [-14.282, -3.86, 17.987], [-11.73, -4.585, 17.971], [-14.792, -1.34, 17.98], [-13.777, -6.38, 17.955], [-11.23, -7.102, 17.979], [-11.252, 0.832, 20.189], [-8.705, 0.112, 20.189], [-6.158, -0.609, 20.189], [-13.289, -0.969, 20.189], [-10.742, -1.689, 20.189], [-8.195, -2.41, 20.189], [-15.327, -2.77, 20.189], [-12.78, -3.49, 20.189], [-10.233, -4.211, 20.189], [-14.817, -5.291, 20.189], [-12.27, -6.012, 20.189], [-9.214, -1.329, 22.403], [-12.27, 1.912, 22.403], [-9.723, 1.192, 22.403], [-11.252, -3.13, 22.403], [-8.704, -3.851, 22.403], [-11.761, -0.609, 22.403], [-13.289, -4.931, 22.403], [-10.742, -5.652, 22.403], [-13.798, -2.41, 22.403], [-12.78, -7.452, 22.403], [-15.836, -4.211, 22.403]]}, "run_times": ["search of a film's placings with PET-MAD (89 atoms): 74 s on 16 vCPUs (AMD EPYC).", "r²SCAN+rVV10 relaxation of a slab, 5 runs (44 to 89 atoms): 19 to 235 s each on 16 vCPUs (AMD EPYC, Intel Xeon).", "r²SCAN+rVV10 levels of a slab (89 atoms): 62 s on 16 vCPUs (AMD EPYC)."]}